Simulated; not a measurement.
{"formula": "Ti4TaIr", "space_group": "C2/m", "property": "relaxed structure and formation energy", "method": {"name": "r²SCAN", "program": "dft", "known_error": "On alloys and other crystals with few anions or none in our tests, it missed measured formation enthalpies by 0.05 eV per atom and volumes by 1.5% on average. Its competing phases and elements may have used any of our builds. Put on one zero, their energies agreed within 0.13 meV per atom in nine of ten, but about one magnetic run in fifty ended in another state."}, "notes": ["A learned potential took the relaxation's first steps, and DFT finished it. No distortion of lower symmetry was looked for, except any that an order of spins or orbitals brings, so the crystal may be unstable against one.", "The values with spin–orbit coupling rest on a further run, with no atom moved and the spins started along c. All the others leave it out.", "The hull is built from a list of measured and predicted phases of these elements, in the same method. Most of those were relaxed by a learned potential and then loosely by DFT, which in a few left the potential's cell as it was.", "In our tests the cohesive energies of 22 transition metals missed by 0.4 eV per atom on average, and a compound carries its elements' errors in proportion.", "The states at the Fermi level are averaged over about 0.1 eV.", "A label such as Ti1 counts that element's sites, in the structure's order.", "The formation energy is relative to ω-Ti (lower in r²SCAN than its usual form), bcc Ta and fcc Ir.", "Our list of phases has no other structure of this formula, so none was compared."], "caution": "Some of these results are doubtful; see the notes after them.", "structure": {"cell": {"a": 9.606, "b": 4.455, "c": 5.565, "beta": 124.82}, "sites": [["Ti", "4i", 0.3185, 0, 0.6685], ["Ti", "4i", 0.3415, 0, 0.1831], ["Ta", "2a", 0, 0, 0], ["Ir", "2c", 0, 0, 0.5]], "relaxed_in": "r²SCAN", "before_relaxation": {"source": "a calculated one from the Alexandria database", "space_group": "C2/m", "cell": {"a": 9.603, "b": 4.483, "c": 5.56, "beta": 124.79}, "sites": [["Ti", "4i", 0.3186, 0, 0.6691], ["Ti", "4i", 0.3409, 0, 0.1825], ["Ta", "2a", 0, 0, 0], ["Ir", "2c", 0, 0, 0.5]]}}, "values": {"formation_energy_eV_per_atom": -0.391, "energy_above_hull_meV_per_atom": 20, "cohesive_energy_eV_per_atom": 6.03, "band_gap_eV": 0.0, "states_at_fermi_level_per_eV_per_atom": 1.08, "unenhanced_sommerfeld_coefficient_mJ_per_K2_per_mol_of_atoms": 2.54, "density_g_per_cm3": 9.59, "volume_Å3_per_atom": 16.29, "magnetic_order": "antiferromagnetic", "kind_of_order_is_decided_in_this_method": true, "net_moment_μB_per_formula_unit": 0.0, "formation_energy_with_spin_orbit_eV_per_atom": -0.396, "band_gap_with_spin_orbit_eV": 0.0, "states_at_fermi_level_with_spin_orbit_per_eV_per_atom": 1.07, "dimensions_of_bonding": 3, "is_polar": false, "nearest_neighbours_Å": {"Ti–Ir": 2.64, "Ti–Ta": 2.78}, "neighbours": {"Ti1": "3 Ir (1 at 2.64 and 2 at 3.28 Å), 8 Ti at 2.72 to 3.33 Å and 3 Ta (2 at 2.78 and 1 at 3.19 Å)", "Ti2": "2 Ir at 2.71 Å, 8 Ti at 2.74 to 3.08 Å and 3 Ta (1 at 2.83 and 2 at 3.18 Å)", "Ta": "12 Ti (6 at 2.78 to 2.83 and 6 at 3.18 to 3.19 Å) and 2 Ir at 2.78 Å", "Ir": "12 Ti (6 at 2.64 to 2.71 and 6 at 3.28 to 3.31 Å) and 2 Ta at 2.78 Å"}, "lowest_mixture_of_other_formulas": [{"formula": "Ti3Ir", "space_group": "Pm-3n", "share_of_atoms": 0.667, "formation_energy_eV_per_atom": -0.614, "structure_is_from": "the Materials Project"}, {"formula": "Ta", "space_group": "P-42_1m", "share_of_atoms": 0.167, "formation_energy_eV_per_atom": -0.01, "lies_below_the_elements_reference": true, "structure_is_from": "the Materials Project"}, {"formula": "Ti", "share_of_atoms": 0.167}], "energy_above_that_mixture_meV_per_atom": 20}, "notes_on_the_results": {"notes": ["The relaxed crystal is itself among the listed phases, one from Alexandria.", "DFT often gives a metal weak moments that the real one lacks, so this one's may not be real."]}, "run_times": {"relaxation_and_ground_state": ["The learned potential PET-MAD, first guess at the structure, which DFT may not use (6 atoms): 12 s on 4 vCPUs (Intel Xeon).", "r²SCAN single point, 13 runs: from 5 s (6 atoms, 384 k-points, light settings) to 2.1 min (12 atoms, 192 k-points, spin-polarised, light settings) on 4 vCPUs, summing to 13 min.", "r²SCAN single point, 3 runs (spin-polarised): from 18 s to 20 s (both of those: 12 atoms, 192 k-points, light settings) on 16 vCPUs (AMD EPYC), summing to 57 s.", "r²SCAN relaxation, 2 runs (spin-polarised, 7 steps): 46 s (6 atoms, 400 k-points) and 1.8 min (12 atoms, 200 k-points) on 4 vCPUs (AMD EPYC).", "r²SCAN single point with band energies (12 atoms, 486 k-points, bands at 324 k-points, spin-polarised): 2.4 min on 4 vCPUs (Intel Xeon 6975P-C).", "r²SCAN single point with density of states (12 atoms, 96 k-points, 768-point k-mesh for the density of states, spin-polarised): 43 s on 4 vCPUs (Intel Xeon 6975P-C).", "r²SCAN+SOC single point with density of states (12 atoms, 96 k-points, 768-point k-mesh for the density of states): 5.2 min on 16 vCPUs (AMD EPYC).", "Together these used 2.9 vCPU-hours."]}}